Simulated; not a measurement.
{"formula": "TiNi9Ge2", "space_group": "P4/mmm", "property": "plasma frequency and Fermi velocity", "method": {"name": "r²SCAN", "program": "The DFT code and BoltzTraP2 26.3.1", "known_error": "In our tests on 28 metals, its plasma frequencies missed the measured ones by 13% in the median and were mostly too high, most of all in the magnets Fe and FeSn, at 1.7 and 2.6 times the measured."}, "notes": ["BoltzTraP2 interpolated the bands from 980 irreducible k-points. The sums over the Fermi surface are at 300 K, without spin–orbit coupling. The plasma frequency is Drude's, unscreened. All electrons are taken to have one mean free path λ, which isn't calculated. Correlations that make electrons heavier are left out."], "structure": {"cell": {"a": 3.551, "c": 10.598}, "sites": [["Ti", "1a", 0, 0, 0], ["Ni", "1c", 0.5, 0.5, 0], ["Ni", "2e", 0, 0.5, 0.5], ["Ni", "2h", 0.5, 0.5, 0.3355], ["Ni", "4i", 0, 0.5, 0.1686], ["Ge", "2g", 0, 0, 0.3341]], "relaxed_in": "r²SCAN", "starting_structure": "a calculated one from the Alexandria database"}, "values": {"plasma_frequency_eV": 2.05, "rms_fermi_velocity_1e5_m_per_s": 1.94, "resistivity_times_mean_free_path_1e-16_ohm_m2": 26.7, "lowest_plasma_frequency_eV": 1.99, "highest_plasma_frequency_eV": 2.08, "resistivity_times_mean_free_path_along_best_axis_1e-16_ohm_m2": 26.2, "resistivity_times_mean_free_path_along_worst_axis_1e-16_ohm_m2": 27.7}, "ground_state": {"method": "r²SCAN", "program": "dft", "energy_above_hull_meV_per_atom": 2, "magnetic_order": "none"}, "notes_on_the_results": {"notes": ["The plasma frequency is 2.08 eV in the ab plane and 1.99 along c, with a root mean square of 2.05. On their own k-mesh, these sums have 0.48 states per eV and atom at the Fermi level.", "The resistivity times λ is 26.2 × 10⁻¹⁶ Ω m² in the ab plane and 27.7 along c, with a harmonic mean of 26.7."]}, "run_times": {"this_property": ["r²SCAN single point with band energies (12 atoms, 324 k-points, bands at 60 k-points): 21 s on 4 vCPUs (AMD EPYC).", "r²SCAN single point with band energies, 7 runs (12 atoms, 324 k-points): from 10 s (bands at 164 k-points) to 23 s (bands at 320 k-points) on 16 vCPUs (AMD EPYC), summing to 2.1 min.", "BoltzTraP2, band interpolation and Boltzmann transport, 4 runs (12 atoms, 11 bands): from 4 s (60 irreducible k-points) to 12 s (980 irreducible k-points) on 4 vCPUs (AMD EPYC), summing to 28 s.", "Together these used 36 vCPU-minutes."]}}